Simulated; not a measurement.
{"formula": "PdSb3", "space_group": "Im-3", "property": "Mössbauer parameters", "of": {"nucleus": "121Sb"}, "method": {"name": "r²SCAN+rVV10", "program": "dft", "known_error": "In our tests its isomer shifts missed 16 measured ones by 0.5 mm/s on average, and its quadrupole couplings missed 83 measured ones of various elements, three of them Sb's, by 10% in the median."}, "notes": ["The parameters are for atoms at rest. Velocities are for the γ ray of 37.13 keV. The coupling is eQVzz, for the ground level's tabulated quadrupole moment Q of −543 mb (Stone, IAEA, INDC(NDS)-0833, 2021).", "The isomer shift is against InSb, from the density at the nucleus by a straight line that is fitted to the measured shifts of 16 sites. In our tests that line put InSb itself at +0.47 mm/s, and not at zero. How well it ranks similar crystals hasn't been tested.", "Spin–orbit coupling is left out, which can move the gradients at and beside Sb. In our tests it moved some heavy elements' by next to nothing, and Bi's in Bi₂Se₃ by over half.", "Where the asymmetry is near 1, the signs and Vzz's axis say little."], "values": {"sites": {"Sb": {"isomer_shift_mm_per_s": -1.64, "quadrupole_coupling_mm_per_s": -3.51, "Vzz_1e21_V_per_m2": 8.0, "asymmetry": 0.82, "Vzz_axis": "along ⟨110⟩"}}}, "structure": {"cell": {"a": 9.462}, "sites": [["Pd", "8c", 0.25, 0.25, 0.25], ["Sb", "24g", 0, 0.1537, 0.3452]], "relaxed_in": "r²SCAN+rVV10", "starting_structure": "a calculated one, made by putting other elements into a structure from the Materials Project or the Crystallography Open Database and relaxing it with the learned potential PET-OMat"}, "ground_state": {"method": "r²SCAN+rVV10", "program": "dft", "energy_above_hull_meV_per_atom": 35, "magnetic_order": "none"}, "notes_on_the_results": {"notes": ["By Löwdin's projections, Sb's valence shell holds 1.74 s and 3.23 p electrons, of which the p orbital along the axis of Vzz holds 1.01 electrons, and the two across it 1.11 each on average. These counts move charge from anions to cations, so they compare only between sites with like neighbours, and to about 0.03 electron. In our tests an imbalance of under 0.2 electron followed the gradient poorly. In a few test crystals an s electron was worth about −19 mm/s of shift, and a p electron +1."]}, "run_times": {"this_property": ["r²SCAN+rVV10 single point with electric field gradients, 2 runs (16 atoms): 9 s (8×8×8 k-mesh) and 20 s (6×6×6 k-mesh) on 16 vCPUs.", "r²SCAN+rVV10 single point (16 atoms, 6×6×6 k-mesh): 9 s on 16 vCPUs (AMD EPYC).", "Together these used 10 vCPU-minutes."]}}